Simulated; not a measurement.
{"formula": "K3CrW2O9", "space_group": "P-3m1", "property": "effective masses", "method": {"name": "r²SCAN+U without spin–orbit coupling or phonons, as the bare bands' conductivity masses, averaged over each edge's carriers at 300 K", "program": "The DFT code and BoltzTraP2 26.3.1"}, "notes": ["A carrier's mass is the harmonic mean over directions.", "The distance to the next band is the least at one k-point, among the states within 0.1 eV of the edge.", "The masses are averaged over magnetic domains.", "Spin–orbit coupling on its heavy atoms can change the masses markedly.", "The moments are held in their order, which a real crystal may have lost at 300 K. Another order, even of nearly the same energy, can halve or double a heavy mass.", "These masses can depend strongly on the U, and with the same U two codes differed by a quarter in one of our tests. Real carriers in such a crystal may hop as small polarons, which are left out.", "The remaining notes are on the crystal's structure and ground state.", "In our tests on oxides, the gap in r²SCAN with a U missed measured ones by 0.5 eV on average, and was about as often too wide as too narrow.", "With spin–orbit coupling a gap in r²SCAN+U is usually too narrow, so it needn't be nearer the real one than the gap without.", "r²SCAN+U can choose the wrong magnetic order, or give one to a crystal that really has none."], "caution": "Some of these results are doubtful; see the notes after them.", "values": {"electron_mass_mₑ": 1.3, "electron_masses_by_direction_mₑ": {"in the ab plane": 0.92, "along c": 13}, "electron_density_of_states_mass_mₑ": 3.0, "effective_density_of_conduction_states_at_300_K_per_cm3": 1.3e+20, "distance_to_the_next_conduction_band_of_its_spin_eV": 0.07, "hole_mass_mₑ": 3.1, "hole_masses_by_direction_mₑ": {"in the ab plane": 2.2, "along c": 16}, "hole_density_of_states_mass_mₑ": 6.1, "effective_density_of_valence_states_at_300_K_per_cm3": 3.8e+20, "distance_to_the_next_valence_band_of_its_spin_eV": 0.13}, "structure": {"cell": {"a": 5.524, "c": 6.773}, "sites": [["K", "1a", 0, 0, 0], ["K", "2d", "1/3", "2/3", 0.3326], ["Cr", "1b", 0, 0, 0.5], ["W", "2d", "1/3", "2/3", 0.8211], ["O", "3e", 0.5, 0, 0], ["O", "6i", 0.17, 0.83, 0.6716]], "relaxed_in": "r²SCAN+U (U = 1 eV on Cr and 3 eV on W)", "starting_structure": "a calculated one from the Alexandria database"}, "ground_state": {"method": "r²SCAN+U", "program": "dft", "energy_above_hull_meV_per_atom": 23, "magnetic_order": "antiferromagnetic"}, "notes_on_the_results": {"notes": ["The magnetic cell is twice as large as the crystal's primitive cell. That folds the bands, so the next band can be the same one, brought from another wavevector.", "The remaining notes are on the crystal's structure and ground state.", "A non-collinear magnetic order, of which none was calculated, is likely to be lower."], "on_the_method": {"known_error": "We have no test on magnets or on bands as narrow as its holes', whose masses depend strongly on the functional and the U, and whose real carriers often hop as small polarons."}}, "run_times": {"this_property": ["r²SCAN+U single point with band energies, 7 runs (30 atoms, 120 k-points, spin-polarised): from 44 s (bands at 50 k-points) to 2.0 min (bands at 292 k-points) on 16 vCPUs (Intel Xeon), summing to 9.0 min.", "BoltzTraP2, band interpolation and Boltzmann transport (30 atoms, 18 bands, 633 irreducible k-points): 30 s on 4 vCPUs (AMD EPYC).", "Together these used 2.4 vCPU-hours."]}}